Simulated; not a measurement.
{"material": "Ca3Ag8", "space_group": "Im-3m (229)", "method": "Plane-wave PAW DFT in our DFT code, on a perfect, fully ordered crystal, which may really be disordered, or stable only at another pressure or temperature. The main method, r²SCAN, relaxed it at 0 K within its space group, and searched its primitive cell for a lower electronic or magnetic state. Its Fermi surface is in r²SCAN, PBEsol, LAK (the meta-GGA of Lebeda, Aschebrock and Kümmel), HSE06 and r²SCAN with spin–orbit coupling, all from that structure and any moments, with no further search. Spin–orbit coupling is left out unless it's named. The interpolated bands were cut into sheets at a row of energies, for a thermal mean at 295 K, and Chambers's formula was summed over the electrons' semiclassical orbits on them, without magnetic breakdown. Except in any section on phonons, the scattering isn't calculated. Every state is assumed to have either the same mean free path λ or the same relaxation time, whose size then cancels from the weak-field Hall coefficient. In r²SCAN, PBEsol, LAK, HSE06 and r²SCAN with spin–orbit coupling the sheets are the program's coarser ones, since the run with the usual ones failed. The Hall tensors for assumed scattering in r²SCAN, PBEsol, LAK and HSE06, at 295 K, and any bands' parts of them, come instead from further runs, in which our own code summed the weak-field limit of Chambers's formula over the sheets' triangles, with no orbits. Those sheets were cut at the usual accuracy, though in PBEsol and HSE06 without the program's optional refinement.", "definitions": "The Hall tensor R is that of E = (R B) × J, and is negative for electrons. Its mean is a third of its trace. The Hall density is 1/|eR|, from that mean, and counts the carriers only for a single round pocket. ρλ is the resistivity times an equal path, and its mean is that of the mean conductivity. The Hall mobility is the size of the mean R over the mean resistivity, so in an anisotropic metal it mixes directions. It's left out where the anisotropy is extreme, or puts it above the mobility for every choice of axes. The ballistic conductance is per area of the named plane. x lies along a, y in the plane of a and b, and z at right angles to both.", "tests": "Our tests, as shares of a Hall tensor's largest component (or of 0.5e-10 m³/C, if that is more), for assumed scattering: in the main method, finer meshes and sheets moved about 4,000 metals' tensors at 0 K by a median 0.3%, about one in 100 by over 10%, and the worst by 56%. Our own sum over the triangles stands in for the orbits where the usual sheets failed, where ρλ differs over tenfold between directions, or where the tensors at 0 and 295 K lie very far apart. In PBEsol, VASP with BoltzTraP2 repeated 131 cells of up to 8 atoms within a median 2.5% for equal paths and 5% for equal times, though a tenth were over about 20% off, and the worst 73%. The finer settings moved the mean transverse magnetoresistance at 100 T nm by a median 0.3% of itself and up to 20%, where it's over 0.001%. HSE06's k-mesh is twice as coarse as the others', and neither it nor the phonons' meshes were tested.", "lab_check": "Our Hall coefficients missed their lab check, which was fixed beforehand for equal paths. In 15 nonmagnetic compounds at room temperature, two of them silicides and none an aluminide, the main method's differed from the measured ones by a median 59%, with one sign wrong, and 5 of 14 elements' signs were wrong too. For equal times the compounds' differed by 57%, with no sign wrong. With the phonons' own scattering they differed by 39%, with no sign wrong, in the 14 that gave a value. Most of the measurements are of films or were read off figures, and three doubtful ones were left out. Other studies of three of our worst misses, which we looked for only afterwards, differ from those used by up to tenfold and lie nearer to ours, so these figures may overstate our errors up to twofold.", "series": ["The Ag–Ca system: Hall coefficients"], "doubts": ["Some of these results are doubtful; see the notes after them."], "with_the_phonons'_scattering": "Its phonons weren't calculated, so its stability is unchecked too.", "Hall_coefficient_at_295_K_for_assumed_scattering_1e-10_m3_C": {"r²SCAN": {"equal_mean_free_paths": -3.51, "equal_relaxation_times": -4.05}, "PBEsol": {"equal_mean_free_paths": -4.22, "equal_relaxation_times": -4.5}, "LAK": {"equal_mean_free_paths": -4.22, "equal_relaxation_times": -4.8}, "HSE06": {"equal_mean_free_paths": -3.62, "equal_relaxation_times": -4.51}, "r²SCAN with spin–orbit coupling": {"equal_mean_free_paths": -3.94, "equal_relaxation_times": -4.48}}, "its_mean_for_equal_paths": {"sign": "All 5 methods with a value have it negative, though they share that assumption.", "range_across_methods_1e-10_m3_C": 0.71, "as_percent_of_their_mean_size": 18.0}, "from_that_mean": {"r²SCAN": {"sign": "as of electrons", "Hall_density_1e22_per_cm3": 1.78, "Hall_density_per_atom": 0.394, "Hall_mobility_for_each_nm_of_path_cm2_V_s": 1.71}, "PBEsol": {"sign": "as of electrons", "Hall_density_1e22_per_cm3": 1.48, "Hall_density_per_atom": 0.327, "Hall_mobility_for_each_nm_of_path_cm2_V_s": 1.98}, "LAK": {"sign": "as of electrons", "Hall_density_1e22_per_cm3": 1.48, "Hall_density_per_atom": 0.327, "Hall_mobility_for_each_nm_of_path_cm2_V_s": 2.17}, "HSE06": {"sign": "as of electrons", "Hall_density_1e22_per_cm3": 1.73, "Hall_density_per_atom": 0.382, "Hall_mobility_for_each_nm_of_path_cm2_V_s": 1.83}, "r²SCAN with spin–orbit coupling": {"sign": "as of electrons", "Hall_density_1e22_per_cm3": 1.59, "Hall_density_per_atom": 0.351, "Hall_mobility_for_each_nm_of_path_cm2_V_s": 1.89}}, "by_band_in_r²SCAN_for_equal_paths": {"about": "The bands near the Fermi level, upwards in energy, but for those with next to no part. Two that a screw axis sticks together on a face of the zone count as one.", "bands": [{"percent_of_the_conductivity": 0.0, "part_of_the_mean_Hall_coefficient_1e-10_m3_C": 0.031}, {"percent_of_the_conductivity": 9.0, "part_of_the_mean_Hall_coefficient_1e-10_m3_C": 4.0}, {"percent_of_the_conductivity": 33.7, "part_of_the_mean_Hall_coefficient_1e-10_m3_C": 5.81}, {"percent_of_the_conductivity": 53.7, "part_of_the_mean_Hall_coefficient_1e-10_m3_C": -10.8}, {"percent_of_the_conductivity": 3.5, "part_of_the_mean_Hall_coefficient_1e-10_m3_C": -2.51}]}, "magnetoresistance": {"about": "The rise of the resistivity in a field, in % and to no finer than 0.001, for equal paths. It depends only on the field times the path. A mean is over fields and currents along x, y and z. These values have no lab check.", "transverse_mean": {"r²SCAN": {"100 T nm": 6.9, "1000 T nm": 160.0}, "PBEsol": {"100 T nm": 6.8, "1000 T nm": 170.0}, "LAK": {"100 T nm": 7.7, "1000 T nm": 160.0}, "HSE06": {"100 T nm": 7.0, "1000 T nm": 160.0}, "r²SCAN with spin–orbit coupling": {"100 T nm": 6.7, "1000 T nm": 160.0}}, "longitudinal_mean": {"r²SCAN": {"100 T nm": 4.1, "1000 T nm": 46.0}, "PBEsol": {"100 T nm": 3.6, "1000 T nm": 42.0}, "LAK": {"100 T nm": 5.0, "1000 T nm": 50.0}, "HSE06": {"100 T nm": 4.5, "1000 T nm": 49.0}, "r²SCAN with spin–orbit coupling": {"100 T nm": 3.9, "1000 T nm": 45.0}}}, "Fermi_surface": {"r²SCAN": {"rho_lambda_1e-16_ohm_m2": 20.5, "mean_speed_1e5_m_s": 5.86, "ballistic_conductance_1e15_S_m2": {"(001)": 0.359, "(110)": 0.364, "(111)": 0.367}}, "PBEsol": {"rho_lambda_1e-16_ohm_m2": 21.4, "mean_speed_1e5_m_s": 5.5, "ballistic_conductance_1e15_S_m2": {"(001)": 0.343, "(110)": 0.351, "(111)": 0.353}}, "LAK": {"rho_lambda_1e-16_ohm_m2": 19.5, "mean_speed_1e5_m_s": 5.97, "ballistic_conductance_1e15_S_m2": {"(001)": 0.377, "(110)": 0.383, "(111)": 0.387}}, "HSE06": {"rho_lambda_1e-16_ohm_m2": 19.8, "mean_speed_1e5_m_s": 6.74, "ballistic_conductance_1e15_S_m2": {"(001)": 0.372, "(110)": 0.377, "(111)": 0.382}}, "r²SCAN with spin–orbit coupling": {"rho_lambda_1e-16_ohm_m2": 20.8, "mean_speed_1e5_m_s": 5.79, "ballistic_conductance_1e15_S_m2": {"(001)": 0.353, "(110)": 0.359, "(111)": 0.362}}}, "at_0_K": {"Hall_coefficient_1e-10_m3_C": {"r²SCAN": {"equal_mean_free_paths": -4.84, "equal_relaxation_times": -4.73}}, "largest_change_of_a_component_with_finer_meshes_and_sheets_in_r²SCAN": {"equal_mean_free_paths": {"1e-10_m3_C": 0.005, "percent_of_the_largest_component": 0.1}, "equal_relaxation_times": {"1e-10_m3_C": 0.003, "percent_of_the_largest_component": 0.1}}}, "copper_calculated_likewise": {"Hall_coefficient_at_295_K_1e-10_m3_C": {"with_the_phonons'_scattering": {"r²SCAN": -0.399, "PBEsol": -0.389, "RPBE": -0.477}, "equal_mean_free_paths": {"r²SCAN": -0.357, "PBEsol": -0.358, "LAK": -0.35, "HSE06": -0.375}, "equal_relaxation_times": {"r²SCAN": -0.452, "PBEsol": -0.453, "LAK": -0.444, "HSE06": -0.472}}, "transverse_magnetoresistance_at_100_T_nm_percent": {"r²SCAN": 0.027, "PBEsol": 0.027, "LAK": 0.027, "HSE06": 0.028}}, "structure_in_r²SCAN": {"conventional_cell": {"lengths_A": [9.9144, 9.9144, 9.9144], "angles_deg": [90.0, 90.0, 90.0]}, "primitive_vectors_A": [[-4.9572, 4.9572, 4.9572], [4.9572, -4.9572, 4.9572], [4.9572, 4.9572, -4.9572]], "fractional_sites": [["Ca", 0.0, 0.2814, 0.2814], ["Ca", 0.0, 0.7186, 0.7186], ["Ca", 0.2814, 0.0, 0.2814], ["Ca", 0.7186, 0.0, 0.7186], ["Ca", 0.2814, 0.2814, 0.0], ["Ca", 0.7186, 0.7186, 0.0], ["Ag", 0.5, 0.5, 0.5], ["Ag", 0.0, 0.0, 0.5], ["Ag", 0.0, 0.5, 0.0], ["Ag", 0.5, 0.0, 0.0], ["Ag", 0.6802, 0.3401, 0.3401], ["Ag", 0.0, 0.3401, 0.6599], ["Ag", 0.0, 0.6599, 0.3401], ["Ag", 0.3198, 0.6599, 0.6599], ["Ag", 0.3401, 0.6802, 0.3401], ["Ag", 0.6599, 0.0, 0.3401], ["Ag", 0.3401, 0.0, 0.6599], ["Ag", 0.6599, 0.3198, 0.6599], ["Ag", 0.3401, 0.3401, 0.6802], ["Ag", 0.3401, 0.6599, 0.0], ["Ag", 0.6599, 0.3401, 0.0], ["Ag", 0.6599, 0.6599, 0.3198]]}, "notes_on_the_results": {"doubts": ["In HSE06 the program warned of a possible lower state, with a gap or unpaired spins, though true metals can get that warning too. None was searched for.", "In r²SCAN its bands' parts of the mean Hall coefficient for equal paths nearly cancel, so unequal scattering could change even its sign.", "In r²SCAN with spin–orbit coupling the run for a better Hall tensor at 295 K gave no value, so it's that of the program's orbits, and may be 10% off or much more."]}, "run_times": ["r²SCAN relaxation of the crystal, with a search for lower electronic states, in our DFT code (22 atoms): 88 s on 32 vCPUs (AMD EPYC).", "r²SCAN Fermi sheets at 295 K, with their orbits in a magnetic field, in our DFT code, in which at least one calculation stopped for want of memory, 2 runs: 156 to 232 s each on 16 vCPUs (AMD EPYC, Intel Xeon).", "r²SCAN Fermi sheets at 295 K, with their orbits in a magnetic field, in our DFT code (22 atoms): 262 s on 32 vCPUs (Intel Xeon).", "r²SCAN Fermi sheets at 0 K, with their orbits in a magnetic field, in our DFT code, 2 runs (22 atoms): 51 to 112 s each on 16 vCPUs (AMD EPYC).", "PBEsol Fermi sheets at 295 K, with their orbits in a magnetic field, in our DFT code, in which at least one calculation stopped for want of memory, 2 runs: 187 to 444 s each on 16 vCPUs (Intel Xeon).", "PBEsol Fermi sheets at 295 K, with their orbits in a magnetic field, in our DFT code (22 atoms): 230 s on 32 vCPUs (Intel Xeon).", "LAK Fermi sheets at 295 K, with their orbits in a magnetic field, in our DFT code, in which at least one calculation stopped for want of memory, 2 runs: 136 to 179 s each on 16 vCPUs (AMD EPYC, Intel Xeon).", "LAK Fermi sheets at 295 K, with their orbits in a magnetic field, in our DFT code (22 atoms): 162 s on 32 vCPUs (AMD EPYC).", "HSE06 Fermi sheets at 295 K, with their orbits in a magnetic field, in our DFT code, in which at least one calculation stopped for want of memory: 194 s on 16 vCPUs (AMD EPYC).", "HSE06 Fermi sheets at 295 K, with their orbits in a magnetic field, in our DFT code (22 atoms): 524 s on 16 vCPUs (Intel Xeon).", "r²SCAN with spin–orbit coupling Fermi sheets at 295 K, with their orbits in a magnetic field, in our DFT code, in which at least one calculation stopped for want of memory, 2 runs: 452 to 1,044 s each on 16 vCPUs (Intel Xeon).", "r²SCAN with spin–orbit coupling Fermi sheets at 295 K, with their orbits in a magnetic field, in our DFT code (22 atoms): 608 s on 32 vCPUs (Intel Xeon).", "r²SCAN Fermi sheets at 295 K, for the sum over their triangles, in our DFT code, in which at least one calculation stopped for want of memory: 228 s on 16 vCPUs (Intel Xeon).", "r²SCAN Fermi sheets at 295 K, for the sum over their triangles, in our DFT code, in which at least one calculation stopped for want of memory: 57 s on 32 vCPUs (AMD EPYC).", "r²SCAN Fermi sheets at 295 K, for the sum over their triangles, in our DFT code (22 atoms): 1,462 s on 32 vCPUs (Intel Xeon).", "PBEsol Fermi sheets at 295 K, for the sum over their triangles, in our DFT code, in which at least one calculation stopped for want of memory: 97 s on 16 vCPUs (AMD EPYC).", "PBEsol Fermi sheets at 295 K, for the sum over their triangles, in our DFT code, in which at least one calculation stopped for want of memory: 64 s on 32 vCPUs (AMD EPYC).", "PBEsol Fermi sheets at 295 K, for the sum over their triangles, in our DFT code (22 atoms): 82 s on 32 vCPUs (AMD EPYC).", "LAK Fermi sheets at 295 K, for the sum over their triangles, in our DFT code, in which at least one calculation stopped for want of memory, 2 runs: 235 to 319 s each on 16 vCPUs (Intel Xeon).", "LAK Fermi sheets at 295 K, for the sum over their triangles, in our DFT code, in which at least one calculation stopped for want of memory, 2 runs: 70 to 163 s each on 32 vCPUs (AMD EPYC, Intel Xeon).", "LAK Fermi sheets at 295 K, for the sum over their triangles, in our DFT code, 2 runs (22 atoms): 147 to 1,887 s each on 32 vCPUs (AMD EPYC).", "HSE06 Fermi sheets at 295 K, for the sum over their triangles, in our DFT code, in which at least one calculation stopped for want of memory: 194 s on 16 vCPUs (AMD EPYC).", "HSE06 Fermi sheets at 295 K, for the sum over their triangles, in our DFT code, in which at least one calculation stopped for want of memory: 107 s on 32 vCPUs (AMD EPYC).", "HSE06 Fermi sheets at 295 K, for the sum over their triangles, in our DFT code (22 atoms): 131 s on 32 vCPUs (AMD EPYC).", "r²SCAN with spin–orbit coupling Fermi sheets at 295 K, for the sum over their triangles, in our DFT code, in which at least one calculation stopped for want of memory: 412 s on 16 vCPUs (AMD EPYC).", "r²SCAN with spin–orbit coupling Fermi sheets at 295 K, for the sum over their triangles, in our DFT code, in which at least one calculation stopped for want of memory, 2 runs: 205 to 318 s each on 32 vCPUs (AMD EPYC, Intel Xeon)."]}